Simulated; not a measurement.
{"formula": "Bi4Cu3V2O14", "space_group": "P-1", "property": "band gap and magnetic moments under pressure", "method": {"name": "r²SCAN, from cells of slightly less and more volume with the shape and atoms relaxed, at 0 K", "program": "dft", "known_error": "In our tests of r²SCAN on nine mostly stiff crystals without moments, the gap's dE/d ln V was on average 1.0 eV from the measured one and its dE/dP 7 meV per GPa, though a soft crystal's error per GPa can be many times that, and those tests say nothing of a magnet's slopes."}, "notes": ["The slopes leave out spin–orbit coupling, which can change them.", "The remaining notes are on the crystal's structure and ground state.", "r²SCAN can choose the wrong magnetic order, or give one to a crystal that really has none."], "caution": "The crystal's structure or ground state is in some doubt; see the notes after the results.", "structure": {"cell": {"a": 5.307, "b": 7.96, "c": 8.068, "alpha": 74.55, "beta": 89.72, "gamma": 70.67}, "sites": [["Bi", "2i", 0.1118, 0.7945, 0.6987], ["Bi", "2i", 0.4333, 0.1543, 0.639], ["Cu", "1a", 0, 0, 0], ["Cu", "2i", 0.3605, 0.2225, 0.0202], ["V", "2i", 0.255, 0.5722, 0.2487], ["O", "2i", 0.0082, 0.3431, 0.9035], ["O", "2i", 0.194, 0.6847, 0.4058], ["O", "2i", 0.2201, 0.0463, 0.1661], ["O", "2i", 0.2474, 0.9989, 0.5045], ["O", "2i", 0.2922, 0.9251, 0.8581], ["O", "2i", 0.3374, 0.3346, 0.3334], ["O", "2i", 0.4715, 0.3904, 0.8456]], "relaxed_in": "r²SCAN", "starting_structure": "a measured one from the Crystallography Open Database"}, "values": {"gap_slope_with_pressure_meV_per_GPa": null, "gap_slope_with_log_volume_eV": null, "least_direct_gap_slope_with_log_volume_eV": null, "log_moment_slope_with_log_volume": null, "hydrostatic_bulk_modulus_GPa": null}, "ground_state": {"method": "r²SCAN", "program": "dft", "energy_above_hull_meV_per_atom": 0, "band_gap_eV": 1.38, "band_gap_with_spin_orbit_eV": 1.37, "magnetic_order": "antiferromagnetic"}, "notes_on_the_results": {"notes": ["Under pressure the cell's shape doesn't follow smoothly, so the numbers that follow may be far off, and don't count as results. With 2% less and more volume (steps of 0.02 in ln V), and the shape and atoms relaxed, in the same magnetic order, the pressure changes by +1.43 and −0.92 GPa, which is a bulk modulus of 58.7 GPa. Each 1% of volume changes a by 0.19%, b by 0.42% and c by 0.32%, and the angles too. The r²SCAN gap changes by −32 meV when squeezed and by +12 meV when stretched. Those make no single slope. The squeezed side alone gives a dE/d ln V of 1.59 eV and the stretched side 0.59, and neither counts as a result. The least direct gap changes by −34 meV when squeezed and by −3 meV when stretched. Those make no single slope. The squeezed side alone gives a dE/d ln V of 1.68 eV and the stretched side −0.14, and neither counts as a result. The integral of the spin density's size, which is 0.13 μB per atom, changes by +0.10% when squeezed and by −0.20% when stretched, so d ln m/d ln V is −0.08.", "The remaining notes are on the crystal's structure and ground state.", "Without a U, the gap in r²SCAN of a compound with moments on an open d shell can be several times too narrow."]}, "run_times": {"this_property": ["r²SCAN relaxation in a fixed cell, 11 runs (46 atoms, 75 k-points, spin-polarised): from 74 s (1 step) to 7.0 min (7 steps) on 16 vCPUs (AMD EPYC), summing to 48 min.", "r²SCAN single point with band energies, 3 runs (46 atoms, 75 k-points, bands at 37 k-points, spin-polarised): 95 s to 2.1 min each on 16 vCPUs (AMD EPYC), summing to 5.3 min.", "Together these used 14 vCPU-hours."]}}